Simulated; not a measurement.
{"formula": "Cr3RhIr2", "space_group": "Imma", "property": "magnetic ground state among collinear orders", "method": {"name": "r²SCAN", "program": "dft", "known_error": "On metals of V to Ni other than oxides and halides in our tests, it told rightly whether a magnet has a net moment or is an antiferromagnet in 82 of 96, made strong magnets' net moments 14% too large on average, and gave moments to 13 of 22 that have no magnetic order. Its competing phases and elements may have used any of our builds. Put on one zero, their energies agreed within 0.13 meV per atom in nine of ten, but about one magnetic run in fifty ended in another state."}, "notes": ["The moments are spins alone, and a site's is that within a sphere whose radius is about 0.4 of its atom's shortest bond.", "A label such as Cr1 counts that element's sites, in the structure's order.", "The values with spin–orbit coupling rest on a further run, with no atom moved and the spins started along c. All the others leave it out.", "r²SCAN puts the magnetic metals Cr, Fe and Co too low in energy beside many of their compounds, so one that has been made can seem unstable, most of all where that element is among its competing phases.", "Plain r²SCAN's moments in the antiferromagnetic metals that we tested were about right where the measured ones are large, but 1 to 2 μB too high where those are about 2 μB or less. Plain r²SCAN also gives moments, small or large, to many metals that have no magnetic order.", "r²SCAN's large moments on Cr made several metals' volumes over 5% too large in our tests."], "caution": "Some of these results are doubtful; see the notes after them.", "values": {"magnetic_order": "antiferromagnetic", "kind_of_order_is_decided_in_this_method": true, "net_moment_μB_per_formula_unit": 0.0, "site_moments_μB": {"Cr1": [2.72, -2.72], "Cr2": [2.74, -2.74]}, "with_spin_orbit": {"sizes_of_spin_moments_μB": {"Cr": 2.72}}, "without_it_on_the_same_k_points": {"sizes_of_spin_moments_μB": {"Cr": 2.73}}, "list_of_orders": [{"order": "the ground state's order (spins opposed in all of the Cr1–Cr2 pairs at 2.72 Å, all of the Cr2–Cr2 pairs at 2.72 Å and none of the Cr1–Cr1 pairs at 3.69 Å)", "energy_meV_per_magnetic_atom": -285}, {"order": "spins opposed in all of the Cr1–Cr2 pairs at 2.72 Å, all of the Cr2–Cr2 pairs at 2.72 Å and all of the Cr1–Cr1 pairs at 3.69 Å", "energy_meV_per_magnetic_atom": -184}, {"order": "spins opposed in all of the Cr1–Cr2 pairs at 2.72 Å, none of the Cr2–Cr2 pairs at 2.72 Å and none of the Cr1–Cr1 pairs at 3.69 Å", "energy_meV_per_magnetic_atom": -176}, {"order": "parallel spins", "energy_meV_per_magnetic_atom": 0}]}, "structure": {"cell": {"a": 3.843, "b": 7.376, "c": 11.527}, "sites": [["Cr", "4a", 0, 0, 0], ["Cr", "8h", 0, 0, 0.3336], ["Rh", "4e", 0, 0.25, 0.833], ["Ir", "4e", 0, 0.25, 0.166], ["Ir", "4e", 0, 0.25, 0.501]], "relaxed_in": "r²SCAN", "starting_structure": "a calculated one from the Alexandria database"}, "ground_state": {"method": "r²SCAN", "program": "dft", "energy_above_hull_meV_per_atom": 13}, "notes_on_the_results": {"notes": ["By their coarse meshes of k-points, the list's energies can be several meV off.", "Spins are opposed in all of the Cr1–Cr2 pairs at 2.72 Å and in all of the Cr2–Cr2 pairs at 2.72 Å. The spins form alternating (001) layers, 1.9 Å apart.", "This is the lowest state found from 30 collinear starts. The list's distances and energies, per Cr, are from rougher runs with fewer k-points, on one structure close to the final one. With the two compared states relaxed and with the full k-points, this state lies 235 meV per Cr below parallel spins. The list leaves out further states, from −103 up."]}}